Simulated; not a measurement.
{"material": "amorphous SiO₂/largely crystalline HfO₂ with an oxide layer of 50% Al and 50% Ca, at 3.6×10¹⁴ cations/cm²", "family": "thinner and thicker dipole layers between amorphous silica and largely crystalline hafnia", "design": {"dopant": "Al", "codopant": "Ca", "share": 50, "cations": 4}, "added_cations_1e14_per_cm2": {"Al": 1.81, "Ca": 1.81}, "method": "Learned potentials made this structure. NEP89 quenched the two films, and PET-MAD relaxed them, and then, with every mass set to 25 u, melted the middle of the stack at 5000 K, held it at 3200 K for 4.5 ps, cooled it to 1400 K in 9 ps and then to 100 K, and relaxed it. r²SCAN at 500 eV (PAW, Γ point, dipole correction) then relaxed it for up to 12 steps, towards 0.12 eV/Å. Atoms tagged 0 stayed where the potentials put them, and those tagged 2 moved as one body. The undoped stacks' and crystalline oxides' values were calculated beforehand in the DFT code, with the same PAW files. A threshold shift is the vacuum step of a blank, which is the same stack with a layer of HfO₂, less this stack's. The blank's layer has as many cations as this one. What HSE06 adds to the blank is taken from a blank with eight. No cell was tested for whether bonds still join the silica to the hafnia.", "check_against_measurements": "At this dose the method failed its check. With La, Al and Y, mean shifts from the blank were 0.165 V off, where predicting no shift gives 0.166, though the three came out in the measured order. From the stack with no layer, which wasn't the check's zero, they were 0.05 V off. The measured values were interpolated or scaled from other doses, and the other elements and quantities are unchecked at this one. Measured with Al alone, in other stacks: +40 mV for each 10¹⁴/cm² (Suarez-Segovia et al., IEEE Electron Device Letters), and +0.12 V for 0.56 nm of its oxide (Zheng et al., IEEE Transactions on Electron Devices, 2022). No measured shift was compared for Ca.", "limits": "There is no silicon channel, gate metal or fixed charge, and the layer was put at the interface by hand. The potentials have no explicit long-range electrostatics. PET-MAD's energies favour large dipoles more than r²SCAN's do, so it probably exaggerates differences between layers. The slab's free faces can set its gap. The melt's height is fixed by an assumed volume for each oxide, which the added thickness mostly repeats.", "note": "This is one small glass. Its step scatters from glass to glass by 0.6 to 1.2 V, depending on the layer, so only the mean of many is a prediction. A state's shares are as the DFT code divides it among the atoms, and another division would give other shares.", "zero_of_the_shifts": "The blank only adds HfO₂ to HfO₂, which should shift nothing, yet its vacuum step lies 0.21 ± 0.05 V from that of the stack with no layer, for an unknown cause. So the zero of these shifts is unsure by about that much, and those from the blank were mostly more negative than the measured ones.", "threshold_shift_of_all_cells_V": {"mean": -0.305, "standard_error": 0.076, "cells": 128, "mean_from_the_stack_with_no_layer": -0.091}, "r2SCAN": {"vacuum_step_hafnia_less_silica_eV": -0.963, "slab_gap_eV": 4.266, "highest_filled_state_shares": {"O": 0.95, "Si": 0.0, "Hf": 0.05, "Ca": 0.0, "Al": 0.0}, "lowest_empty_state_shares": {"O": 0.49, "Si": 0.04, "Hf": 0.46, "Ca": 0.01, "Al": 0.0}, "threshold_shift_V": -0.92, "largest_force_left_eV_per_angstrom": 0.138, "dopants": {"Al": {"effective_coordination_number": 4.3, "oxygen_bond_angstrom": 1.846, "share_of_its_oxygens_on_Si": 0.2, "share_of_its_oxygens_on_Hf": 0.9}, "Ca": {"effective_coordination_number": 4.59, "oxygen_bond_angstrom": 2.348, "share_of_its_oxygens_on_Si": 0.5, "share_of_its_oxygens_on_Hf": 0.9}}, "Si_O_Si_bridges": 44, "oxygens_on_one_Si": 9, "O_O_bonds": 0}, "structure_from_the_learned_potentials": {"cell_angstrom": [10.5, 10.5, 27.0], "elements": "O O Si O O O O Si O O O Si O O O Si O Si Si O O O O O O O Si O Si Si O O O Si O O Si O Si O Si O O O O Si O O Si O Si O O O O Si O O Si O O Si Si O O Si Si O Si Si O O O Hf O Hf O Hf Hf Hf Hf Hf O O O O O Hf O O O O O O O Hf O Hf O Hf O Hf O O Hf O Hf O Hf O O O Hf O O O O Hf O O O O O Hf O Hf Hf O O O Hf O Hf O O O O Hf O Hf O O O O O Ca Ca O O O O Al Al", "tags": "011101100111100111110100110110010101000001100110000011000111101100001101111222121222221211121211222122211122121111222122121211211211111122222121111111111", "positions_angstrom": [[8.967, 6.445, 8.129], [10.394, 2.565, 11.438], [0.155, 4.162, 11.473], [5.154, 7.01, 9.417], [9.405, 0.626, 8.015], [9.384, 0.55, 12.794], [7.805, 7.349, 10.22], [9.169, 3.607, 6.26], [5.308, 5.463, 5.301], [6.806, 2.871, 12.402], [8.282, 8.751, 12.642], [9.345, 7.524, 13.025], [5.013, 9.195, 10.92], [7.286, 8.563, 7.893], [1.901, 3.538, 7.542], [0.268, 1.077, 11.897], [8.224, 10.472, 10.478], [2.119, 4.146, 9.127], [9.534, 10.367, 9.466], [2.796, 9.555, 9.692], [4.008, 9.13, 7.382], [3.597, 4.907, 9.22], [6.119, 5.39, 7.734], [0.86, 5.498, 8.802], [3.795, 1.011, 11.324], [6.757, 0.318, 12.765], [3.455, 10.267, 8.377], [4.957, 1.848, 14.051], [3.57, 9.943, 11.114], [6.698, 5.622, 6.182], [3.082, 10.198, 5.22], [0.256, 0.254, 10.471], [2.336, 0.606, 7.553], [8.087, 10.237, 12.088], [7.866, 4.524, 5.835], [2.651, 2.611, 9.624], [9.377, 0.523, 6.388], [7.292, 7.122, 5.826], [1.704, 3.716, 5.939], [3.676, 7.601, 5.086], [1.979, 0.696, 5.958], [2.726, 9.255, 12.242], [6.031, 7.101, 12.004], [3.804, 6.419, 7.266], [4.608, 0.813, 8.9], [5.812, 3.855, 11.62], [9.537, 4.844, 10.395], [8.884, 2.026, 5.936], [8.414, 7.812, 8.803], [9.402, 3.874, 7.845], [4.685, 5.792, 8.457], [0.396, 0.261, 5.811], [1.599, 4.512, 10.807], [0.395, 9.589, 14.79], [2.661, 4.949, 5.376], [9.754, 5.168, 8.75], [0.123, 4.007, 5.578], [0.177, 4.552, 13.067], [6.48, 1.749, 13.519], [4.84, 4.586, 12.697], [8.423, 6.219, 12.591], [7.172, 8.71, 6.259], [7.395, 6.32, 11.383], [5.169, 3.026, 10.392], [8.358, 9.813, 5.89], [4.127, 9.036, 5.765], [3.829, 6.07, 5.683], [2.122, 2.226, 5.383], [4.917, 7.597, 10.864], [4.049, 1.948, 10.011], [5.762, 9.239, 5.593], [9.692, 8.778, 9.089], [1.391, 0.802, 12.973], [7.244, 3.051, 16.376], [2.206, 3.44, 15.849], [3.826, 9.277, 20.379], [0.324, 5.396, 21.859], [2.073, 1.441, 21.482], [2.221, 9.685, 14.118], [7.321, 4.033, 20.389], [4.164, 7.902, 16.246], [2.074, 6.693, 21.487], [9.064, 5.443, 19.907], [7.326, 7.841, 21.914], [9.062, 0.192, 19.896], [0.324, 7.839, 21.91], [3.872, 9.423, 18.198], [0.323, 4.03, 20.384], [4.757, 6.563, 17.44], [5.645, 6.968, 14.898], [3.225, 7.705, 14.338], [5.576, 8.163, 20.098], [10.346, 2.153, 14.949], [2.072, 5.442, 19.904], [0.283, 9.342, 18.065], [2.106, 10.364, 17.541], [7.321, 2.588, 21.912], [7.323, 9.279, 20.379], [9.07, 2.917, 20.096], [9.21, 5.346, 17.674], [9.073, 8.163, 20.095], [0.322, 9.278, 20.381], [7.318, 0.146, 21.854], [0.264, 4.126, 18.274], [5.635, 10.466, 17.794], [7.417, 9.692, 18.23], [9.069, 1.442, 21.482], [5.572, 2.916, 20.098], [1.989, 3.117, 17.839], [5.575, 5.445, 19.906], [3.763, 4.095, 18.309], [9.366, 7.503, 14.642], [0.244, 4.037, 14.999], [5.358, 3.964, 16.209], [3.825, 0.143, 21.852], [2.075, 2.913, 20.093], [0.324, 2.586, 21.905], [9.248, 0.398, 17.796], [5.571, 0.193, 19.894], [3.824, 7.838, 21.91], [7.192, 4.594, 18.027], [2.074, 8.163, 20.095], [5.538, 9.312, 16.176], [5.575, 6.692, 21.492], [0.199, 7.624, 12.234], [4.543, 6.433, 13.412], [5.571, 1.439, 21.482], [8.184, 2.014, 17.719], [2.127, 8.541, 16.427], [0.315, 0.146, 21.852], [4.081, 2.286, 15.768], [0.684, 1.394, 17.67], [0.124, 7.864, 16.23], [8.834, 10.252, 15.944], [3.626, 6.946, 11.562], [3.32, 1.572, 17.668], [7.32, 5.396, 21.869], [9.072, 6.693, 21.491], [3.82, 2.585, 21.912], [3.824, 4.03, 20.386], [2.07, 0.19, 19.899], [8.986, 7.263, 17.291], [3.823, 5.395, 21.861], [5.749, 1.562, 16.702], [8.893, 4.292, 15.94], [7.452, 8.244, 15.77], [1.541, 7.134, 10.645], [2.967, 0.401, 15.514], [0.44, 5.874, 16.238], [7.558, 1.992, 14.686], [6.754, 4.952, 10.856], [9.786, 0.537, 14.658], [5.295, 4.971, 17.819]]}, "structure_after_r2SCAN": {"cell_angstrom": [10.5, 10.5, 27.0], "elements": "O O Si O O O O Si O O O Si O O O Si O Si Si O O O O O O O Si O Si Si O O O Si O O Si O Si O Si O O O O Si O O Si O Si O O O O Si O O Si O O Si Si O O Si Si O Si Si O O O Hf O Hf O Hf Hf Hf Hf Hf O O O O O Hf O O O O O O O Hf O Hf O Hf O Hf O O Hf O Hf O Hf O O O Hf O O O O Hf O O O O O Hf O Hf Hf O O O Hf O Hf O O O O Hf O Hf O O O O O Ca Ca O O O O Al Al", "tags": "011101100111100111110100110110010101000001100110000011000111101100001101111222121222221211121211222122211122121111222122121211211211111122222121111111111", "positions_angstrom": [[8.967, 6.445, 8.129], [10.291, 2.57, 11.436], [0.11, 4.151, 11.447], [5.161, 7.012, 9.406], [9.405, 0.626, 8.015], [9.089, 0.612, 12.696], [7.741, 7.326, 10.179], [9.169, 3.607, 6.26], [5.308, 5.463, 5.301], [6.705, 2.844, 12.502], [8.156, 8.783, 12.44], [9.162, 7.662, 13.088], [4.919, 9.162, 10.962], [7.286, 8.563, 7.893], [1.901, 3.538, 7.542], [0.047, 1.072, 11.917], [8.062, 10.489, 10.319], [2.114, 4.163, 9.13], [9.452, 10.369, 9.441], [2.754, 9.559, 9.673], [4.008, 9.13, 7.382], [3.613, 4.895, 9.221], [6.119, 5.39, 7.734], [0.86, 5.498, 8.802], [3.711, 0.986, 11.318], [6.49, 0.258, 12.536], [3.455, 10.267, 8.377], [4.74, 1.737, 13.956], [3.475, 9.918, 11.132], [6.698, 5.622, 6.182], [3.082, 10.198, 5.22], [0.111, 0.245, 10.496], [2.336, 0.606, 7.553], [7.879, 10.263, 11.917], [7.866, 4.524, 5.835], [2.648, 2.621, 9.624], [9.377, 0.523, 6.388], [7.292, 7.122, 5.826], [1.704, 3.716, 5.939], [3.676, 7.601, 5.086], [1.979, 0.696, 5.958], [2.579, 9.172, 12.191], [5.958, 7.029, 11.998], [3.804, 6.419, 7.266], [4.608, 0.813, 8.9], [5.774, 3.802, 11.606], [9.51, 4.852, 10.375], [8.884, 2.026, 5.936], [8.414, 7.812, 8.803], [9.402, 3.874, 7.845], [4.685, 5.792, 8.457], [0.396, 0.261, 5.811], [1.563, 4.474, 10.809], [-0.096, 9.739, 14.872], [2.661, 4.949, 5.376], [9.754, 5.168, 8.75], [0.123, 4.007, 5.578], [0.073, 4.581, 13.024], [6.25, 1.599, 13.43], [4.688, 4.479, 12.584], [8.491, 6.294, 12.474], [7.172, 8.71, 6.259], [7.347, 6.316, 11.363], [5.208, 2.942, 10.369], [8.358, 9.813, 5.89], [4.127, 9.036, 5.765], [3.829, 6.07, 5.683], [2.122, 2.226, 5.383], [4.868, 7.568, 10.855], [4.023, 1.925, 10.011], [5.762, 9.239, 5.593], [9.681, 8.768, 9.136], [1.163, 0.665, 12.936], [6.786, 2.906, 16.238], [1.788, 3.298, 15.733], [3.315, 9.044, 20.231], [-0.187, 5.163, 21.711], [1.562, 1.208, 21.334], [1.639, 9.427, 13.978], [6.81, 3.8, 20.241], [3.687, 7.696, 16.094], [1.563, 6.46, 21.339], [8.553, 5.211, 19.76], [6.815, 7.608, 21.766], [8.551, -0.04, 19.748], [-0.187, 7.606, 21.762], [3.326, 9.206, 18.035], [-0.188, 3.797, 20.236], [4.25, 6.353, 17.295], [5.334, 6.845, 14.844], [2.838, 7.334, 14.207], [5.066, 7.93, 19.95], [9.938, 2.138, 14.822], [1.562, 5.21, 19.756], [-0.19, 9.141, 17.927], [1.628, 10.184, 17.282], [6.81, 2.355, 21.764], [6.812, 9.046, 20.231], [8.559, 2.684, 19.948], [8.727, 5.154, 17.548], [8.562, 7.93, 19.947], [-0.188, 9.045, 20.233], [6.807, -0.087, 21.706], [-0.219, 3.903, 18.104], [5.084, 10.302, 17.652], [6.864, 9.508, 18.094], [8.558, 1.21, 21.334], [5.061, 2.684, 19.95], [1.514, 2.904, 17.7], [5.064, 5.212, 19.758], [3.288, 3.859, 18.164], [8.862, 7.561, 14.657], [-0.124, 3.99, 14.925], [4.884, 3.788, 16.051], [3.314, -0.09, 21.704], [1.564, 2.681, 19.945], [-0.187, 2.354, 21.757], [8.768, 0.255, 17.709], [5.06, -0.039, 19.746], [3.313, 7.605, 21.762], [6.685, 4.369, 17.886], [1.563, 7.931, 19.947], [5.01, 9.159, 16.048], [5.064, 6.459, 21.344], [0.203, 7.923, 12.711], [4.315, 6.286, 13.332], [5.061, 1.206, 21.334], [7.751, 1.889, 17.562], [1.633, 8.341, 16.162], [-0.195, -0.087, 21.704], [3.642, 2.069, 15.587], [0.209, 1.192, 17.526], [-0.385, 7.779, 16.228], [8.292, 10.095, 15.922], [3.544, 6.906, 11.469], [2.866, 1.352, 17.484], [6.81, 5.164, 21.722], [8.562, 6.461, 21.343], [3.31, 2.353, 21.764], [3.313, 3.797, 20.238], [1.56, -0.042, 19.751], [8.494, 7.072, 17.271], [3.313, 5.163, 21.713], [5.303, 1.404, 16.569], [8.402, 4.165, 15.783], [6.966, 8.129, 15.887], [1.435, 7.364, 10.873], [2.57, 0.155, 15.327], [-0.048, 5.77, 16.173], [7.336, 1.617, 14.639], [6.772, 4.892, 10.913], [9.132, 0.6, 14.665], [4.794, 4.76, 17.681]]}, "run_times": ["melt and quench of 2 cells with the learned potential PET-MAD, 64 runs (153 atoms): 3,004 to 7,152 s each on 4 vCPUs (AMD EPYC).", "r²SCAN relaxation, 128 runs (153 atoms): 80 to 699 s each on 16 vCPUs (AMD EPYC, Intel Xeon).", "HSE06 single point, 4 runs (153 atoms): 375 to 753 s each on 16 vCPUs (AMD EPYC, Intel Xeon)."]}